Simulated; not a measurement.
{"formula": "SrAuBi", "space_group": "P6_3/mmc", "property": "band gap", "method": {"name": "HSE06, without phonons or spin–orbit coupling, but for the values that name the coupling", "program": "dft", "known_error": "In our tests HSE06 closed several narrow gaps, of up to 0.3 eV, and an optical one of 0.75 eV. A zero can also be false where the real crystal has a lower symmetry."}, "caution": "The crystal's structure or ground state is in some doubt; see the notes after the results.", "values": {"band_gap_eV": 0.0, "band_gap_with_spin_orbit_eV": 0.0}, "structure": {"cell": {"a": 4.83, "c": 8.7}, "sites": [["Sr", "2a", 0, 0, 0], ["Au", "2c", "1/3", "2/3", 0.25], ["Bi", "2d", "1/3", "2/3", 0.75]], "relaxed_in": "r²SCAN+rVV10", "starting_structure": "a calculated one from the Open Quantum Materials Database"}, "ground_state": {"method": "r²SCAN+rVV10", "program": "dft", "energy_above_hull_meV_per_atom": 0, "band_gap_eV": 0.0, "band_gap_with_spin_orbit_eV": 0.0, "magnetic_order": "none"}, "notes_on_the_results": {"notes": ["The valence and conduction bands overlap, by at least 0.31 eV.", "When HSE06 is made self-consistent with spin–orbit coupling, any gap is still under 0.05 eV.", "The remaining notes are on the crystal's structure and ground state.", "Learned potentials relaxed some other structures of this formula and put them higher, and DFT didn't calculate them, so one may still be lower."]}, "run_times": {"this_property": ["HSE06 single point with band energies (6 atoms, 108 k-points, bands at 3 k-points): 23 s on 16 vCPUs (AMD EPYC).", "HSE06+SOC single point with band energies (6 atoms, 108 k-points, bands at 4 k-points): 3.8 min on 16 vCPUs (AMD EPYC).", "Together these used 66 vCPU-minutes."]}}